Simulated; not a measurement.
{"formula": "Hf2Ir2BiSb", "space_group": "Pm", "property": "spin–orbit splittings at the band edges", "method": {"name": "r²SCAN with spin–orbit coupling", "program": "dft", "known_error": "In our tests on 11 semiconductors with no atom heavier than tellurium, r²SCAN's split-off energies were typically 5% under the measured ones (in Carrier and Wei, arXiv:cond-mat/0403409), while its gaps are usually too narrow, and its spin splittings have had only one test against measurement (Sakano et al., arXiv:1205.3005)."}, "notes": ["The bands, and so the gap, were made self-consistent with spin–orbit coupling, with no atom moved.", "Coordinates of k are in the reciprocal axes of the conventional cell.", "The remaining notes are on the crystal's structure and ground state.", "The ground state's band edges weren't searched for again with spin–orbit coupling, so its gap with that may be too wide. The ground state's two gaps alone don't show whether spin–orbit coupling has inverted the bands.", "Without spin–orbit coupling, the gap in r²SCAN of a compound of Pb, Bi or Po can be far wider than the real one, as it is in PbTe and Bi₂Te₃.", "With spin–orbit coupling a gap in r²SCAN is usually too narrow, unless the bands are inverted, so it needn't be nearer the real one than the gap without."], "caution": "Some of these results are doubtful; see the notes after them.", "structure": {"cell": {"a": 11.012, "b": 4.493, "c": 11.021, "beta": 109.49}, "sites": [["Hf", "1a", 0, 0, 0], ["Hf", "1a", 0.2467, 0, 0.7486], ["Hf", "1a", 0.4979, 0, 0.4952], ["Hf", "1a", 0.7467, 0, 0.2477], ["Hf", "1b", 0.1219, 0.5, 0.3691], ["Hf", "1b", 0.3712, 0.5, 0.1248], ["Hf", "1b", 0.6245, 0.5, 0.8744], ["Hf", "1b", 0.8738, 0.5, 0.6226], ["Ir", "1a", 0.0027, 0, 0.7524], ["Ir", "1a", 0.2468, 0, 0.4911], ["Ir", "1a", 0.4964, 0, 0.2516], ["Ir", "1a", 0.752, 0, 0.002], ["Ir", "1b", 0.1232, 0.5, 0.1231], ["Ir", "1b", 0.3686, 0.5, 0.8737], ["Ir", "1b", 0.6245, 0.5, 0.6189], ["Ir", "1b", 0.8678, 0.5, 0.3682], ["Bi", "1a", 0.4978, 0, 0.999], ["Bi", "1a", 0.749, 0, 0.7486], ["Bi", "1a", 0.9976, 0, 0.4972], ["Bi", "1b", 0.3729, 0.5, 0.6225], ["Sb", "1a", 0.2474, 0, 0.2468], ["Sb", "1b", 0.1227, 0.5, 0.874], ["Sb", "1b", 0.6223, 0.5, 0.372], ["Sb", "1b", 0.8733, 0.5, 0.1231]], "relaxed_in": "r²SCAN", "starting_structure": "a calculated one from the Open Quantum Materials Database"}, "values": {"r²SCAN_gap_without_the_coupling_eV": 0.49, "r²SCAN_gap_with_the_coupling_eV": 0.36, "valence_top_at": "near k = (0.02, 0, −0.06)", "conduction_bottom_at": "Γ", "valence_spin_splitting_meV": 15, "valence_spin_splitting_coefficient_α_eV_Å": 0.2, "conduction_spin_splitting_meV": 0, "conduction_spin_splitting_coefficient_α_eV_Å": 0.06}, "ground_state": {"method": "r²SCAN", "program": "dft", "energy_above_hull_meV_per_atom": 0, "magnetic_order": "none"}, "notes_on_the_results": {"notes": ["In so narrow a gap the coupling may have inverted the bands, which this calculation doesn't check.", "r²SCAN's gap with the coupling, 0.36 eV, is well under HSE06's with spin–orbit coupling, 0.67, which can make the spin splittings many times too large.", "Without the coupling, the valence edge at Γ has three levels within 16 meV. With it, the second pair of levels there lies 12 meV lower than the first, and the third 611 meV lower. The closest fit to one threefold level has a split-off energy of 604 meV. That doesn't count as a value, since without the coupling another level lies 634 meV lower, and the coupling here may be strong enough to mingle the two.", "Without the coupling, the conduction edge isn't a threefold level that lies clear of the other bands, so it gets no split-off energy.", "Spins at the valence edge: the band's two branches lie 15 meV apart. The edge lies 0.036 Å⁻¹ from Γ, where time reversal makes them meet, and 2.5 meV higher than the band there. Near Γ they part by 2αk, with a linear coefficient α of 0.20 eV Å roughly along [2 0 −3], 0.06 along [0 1 0], and next to nothing at right angles to both. The spins mix Rashba's pattern with Dresselhaus's. Their component along any one axis makes up at most 86% of their squared length, with each direction of k weighted by its splitting squared. Rashba's pattern makes up 63% of the spins' squared length, with the same weights.", "Spins at the conduction edge: the band's two branches lie within 1 meV of each other. Near Γ they part by 2αk, with a linear coefficient α of 0.06 eV Å along [0 1 0], under 0.05 roughly along [1 0 1], and next to nothing at right angles to both. The spins mix Rashba's pattern with Dresselhaus's. Their component along any one axis makes up at most 78% of their squared length, with each direction of k weighted by its splitting squared. Rashba's pattern makes up 84% of the spins' squared length, with the same weights."]}, "run_times": {"this_property": ["r²SCAN+SOC single point with band energies (24 atoms, 36 k-points, with a search for the band edges over many further k-points): 11 min on 16 vCPUs (Intel Xeon)."]}}